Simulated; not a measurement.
{"formula": "ZnIn2Te4", "space_group": "I-42m", "property": "refractive index and optical absorption", "method": {"name": "r²SCAN+rVV10 by independent particles, moved to HSE06's gap, without excitons, local fields, phonons or spin–orbit coupling", "program": "dft", "known_error": "In our tests on 54 crystals with direct gaps over 1.2 eV, it missed the refractive index measured below the gap by 3% on average, while Abbe numbers were about a quarter too high, and absorption near the edge was often only half the measured."}, "notes": ["If p, d or f levels of Te form a band edge, spin–orbit coupling mixes them, which can shrink the spread between polarisations.", "The onsets share the error of HSE06's gap. In our tests on 150 semiconductors to which it gave 1 to 4 eV, HSE06 missed the measured gap by 0.3 eV on average, and was up to about 1 eV too narrow in ionic ones.", "The remaining notes are on the crystal's structure and ground state.", "Without spin–orbit coupling, a narrow gap in r²SCAN+rVV10 of a compound of Sb, Te, Hg or Tl can be too wide as well as too narrow.", "With spin–orbit coupling a gap in r²SCAN+rVV10 is usually too narrow, so it needn't be nearer the real one than the gap without."], "caution": "Some of these results are doubtful; see the notes after them.", "structure": {"cell": {"a": 6.195, "c": 12.246}, "sites": [["Zn", "2a", 0, 0, 0], ["In", "4d", 0, 0.5, 0.25], ["Te", "8i", 0.2363, 0.2363, 0.3927]], "relaxed_in": "r²SCAN+rVV10", "starting_structure": "a calculated one from the Alexandria database"}, "values": {"refractive_index_at_long_wavelengths": 2.93, "electronic_permittivity": 8.6, "refractive_index_at_589_nm": 3.45, "refractive_index_at_589_nm_by_polarisation": {"across c": 3.38, "along c": 3.58}, "birefringence_at_long_wavelengths": 0.061, "birefringence_at_589_nm": 0.194, "abbe_number": null, "onset_of_direct_absorption_at_1_per_μm_eV": 1.51, "onset_above_band_gap_eV": 0.07, "onset_of_direct_absorption_at_10_per_μm_eV": 2.46, "direct_absorption_at_589_nm_per_μm": 5.1, "efficiency_of_an_ideal_solar_cell_0.5_μm_thick_by_direct_absorption_percent": 29.0}, "ground_state": {"method": "r²SCAN+rVV10", "program": "dft", "energy_above_hull_meV_per_atom": 0, "magnetic_order": "none"}, "notes_on_the_results": {"notes": ["Every transition is moved up by 0.35 eV, which makes the least direct gap 1.45 eV, as in HSE06. That is also its band gap.", "The transition across r²SCAN+rVV10's least direct gap, at Γ, is allowed: its Kane energy 2|p|²/m is 5.10 eV, as a mean over polarisations (7.7 across c and 0.00 along c). That is summed over the 2 transitions within about 0.03 eV of the lowest.", "Some polarisation reaches 1 per μm at 1.48 eV, and at 1.79 eV all of them do, a spread of 0.31 eV. By axis, it is first reached at 1.48 eV across c and 1.79 eV along c.", "Up to 8 eV, the mean ε₂, smoothed, has peaks of 13 at 4.5 eV and 12 at 5.3 eV.", "Light of 589 nm lies above the direct gap, so the index there is the real part of a complex one, which we haven't tested and which can change fast with the wavelength. The mean index rises by 0.3749 from 656 to 486 nm, for an Abbe number of 6.5, which doesn't count, since the crystal absorbs at or near those wavelengths.", "Sunlight (AM1.5G) offers 31.0 mA/cm² above the band gap of 1.45 eV, of which a film 500 nm thick on a mirror, with no reflection at its front, absorbs 27.5. With only the radiative loss of a perfect absorber with that gap, a film's efficiency would be 29.0%.", "Spin–orbit coupling, which is left out, narrows the least direct gap by 0.31 eV, and may move the onsets by as much. The absorption at 589 nm could then be much stronger. A solar cell's efficiency could be far from this one."]}, "run_times": {"this_property": ["HSE06 single point with band energies (7 atoms, 75 k-points, bands at 3 k-points): 33 s on 16 vCPUs (AMD EPYC).", "r²SCAN+rVV10 single point with independent-particle optics, 2 runs (7 atoms, 75 k-points): 31 s (1 k-point for the optics, 13 empty bands) and 1.9 min (41 empty bands) on 4 vCPUs (AMD EPYC).", "Together these used 19 vCPU-minutes."]}}